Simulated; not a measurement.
{"reaction": "MoF5(NEt2) → MoF5 + NEt2", "what": "Loss of NEt2 from (diethylamido)pentafluoromolybdenum as a radical, in the gas", "ligands": {"NEt2": "diethylamido"}, "about": "Each species is calculated as one uncharged molecule in vacuum, in its lowest form found, whatever its form in a real solid, liquid or vapour. Molecules are chosen to fill series, and some have never been made.", "series": ["Loss of X from MoF5X as a radical, in the gas", "Loss of NEt2 from Mo(NEt2)Z5 as a radical, in the gas"], "method": {"program": "The DFT code, in Gaussian basis sets, with all electrons and scalar relativity (X2C).", "structures": "Shapes, conformers and spins were searched with the learned potential OrbMol-v2. The lowest few of each spin were then relaxed in PBE0-D3(BJ), which also gave the harmonic vibrations. That used x2c-TZVPPall on C and H, and the energies' basis on other atoms.", "energies": "Single points on those structures, each with a search for lower electronic states, in x2c-TZVPPall (quadruple zeta from K on) with added diffuse functions, and with no counterpoise correction. Open shells are unrestricted, and so is a singlet where that lowers it. Each species has the spin that is lowest in ωB97M-V, which is the main method. ωB97M(2) is a double hybrid. Its second-order term can fail badly for a partly filled d shell, above all in the first row.", "CCSD(T)": "On restricted Hartree–Fock orbitals, in x2c-TZVPPall, plus MP2's change on going to x2c-QZVPPall with added diffuse functions. Hf to Hg instead have cc-pwCVTZ-PP and cc-pwCVQZ-PP, with core potentials. The valence is correlated, with any shells just under it, and the rest is frozen. It isn't extrapolated to a complete basis.", "thermal_terms": "An ideal gas at 1 bar, of rigid rotors with PBE0-D3(BJ)'s unscaled harmonic vibrations. The entropy of modes under about 100 cm⁻¹ is damped by Grimme's formula. Only one conformer counts, so entropies and free energies of floppy molecules are rough. All the methods share these terms, and the spin–orbit shift.", "charges_and_bond_orders": "Intrinsic charges and spin populations come from the DFT code's own form of intrinsic atomic orbitals, and bond orders are Wiberg–Mayer indices in similar orbitals.", "spin_orbit_coupling": "Its shift is that of self-consistent two-component PBE0, in a triple-zeta basis with spin–orbit core potentials on heavy atoms. A light degenerate radical has its first-order lowering instead, and a free F, Cl or Br atom has its hydride's shift plus that lowering (an atom's from the DFT code's built-in PBE atom)."}, "check_against_measurements": "This reaction counts as unchecked, as the check had too few cases like it. On 30 measured transition metals' bond enthalpies (nearly all to F, Cl or methyl, and none of them to Zr or Hf), ωB97M-V is off by a mean of 18 kJ/mol (4.8%), and passes the marks that were set beforehand.", "check_of_the_search": "Of 139 random reactions that were searched again, with 2.5 times the effort and other random starts, 0 of 263 species and 2 of 32 saddles came out over 4 kJ/mol lower. The largest fall in a barrier was 41 kJ/mol (13%). The reaction enthalpies moved by a mean of 0.1 kJ/mol (0.04%). That leaves out 1 whose repeat hadn't ended.", "doubts": ["Some of these results are doubtful; see the notes after them."], "products_less_reactants": {"enthalpy_at_298_K_kJ_per_mol": {"ωB97M-V": 181.5, "PBE0-D3(BJ)": 192.5, "r²SCAN-D4": 222.5, "ωB97M(2)": 220.4, "CCSD(T)": 227.5}, "agreement": "The 5 values agree on its sign. They span 46 kJ/mol, or 25% of ωB97M-V's.", "its_parts_kJ_per_mol": {"ωB97M-V electronic energy": 196.4, "spin–orbit shift": -1.2, "PBE0-D3(BJ) zero-point energy": -16.2, "heating to 298 K": 2.5}, "PBE0-D3(BJ)_entropy_at_298_K_J_per_mol_K": 207, "ωB97M-V_Gibbs_energy_at_1_bar_kJ_per_mol": {"298 K": 120, "500 K": 78, "700 K": 37}, "D3(BJ)_dispersion's_part_of_PBE0's_value_kJ_per_mol": 22.7}, "the_broken_bond_in_PBE0-D3(BJ)": {"ligand": "NEt2", "distances_Å": {"Mo–N": 1.906}, "bond_order": 1.15, "relaxed_force_constant_N_per_m": 390, "ligand's_intrinsic_charge_e": 0.08, "ligand's_Bader_charge_e": -0.07, "electronic_energy_to_part_the_unrelaxed_fragments_kJ_per_mol": 321, "their_relaxation_afterwards_kJ_per_mol": {"the rest": -97, "the ligand": -16}}, "ceilings_on_the_rate": {"method": "A rough ceiling, as no path was searched: the equilibrium constant, times the rate at which the two products would rejoin if every collision of hard spheres 5 Å across did so, and at most kT/h. A barrier to rejoining, a change of spin or the need to line up makes the real rate lower, perhaps by powers of ten. It's the forward rate alone, in the high-pressure limit, so a small molecule at a reactor's pressure can be far slower, and a surface far faster. The rates aren't checked against measurements, and an error of 10 kJ/mol changes one 8-fold at 300 °C. The methods share their entropies, whose error can be tenfold too, and isn't in the spread.", "200 °C": {"log10_of_the_rate_per_s": {"ωB97M-V": 0.5, "PBE0-D3(BJ)": -0.7, "r²SCAN-D4": -4.0, "ωB97M(2)": -3.8, "CCSD(T)": -4.6}, "spread_across_methods_in_powers_of_ten": 5.1, "in_ωB97M-V": {"set_by": "the products' parting", "ΔH_kJ_per_mol": 180, "log10_of_the_prefactor_of_exp(−ΔH/RT)_per_s": 20.4}}, "300 °C": {"log10_of_the_rate_per_s": {"ωB97M-V": 4.0, "PBE0-D3(BJ)": 3.0, "r²SCAN-D4": 0.2, "ωB97M(2)": 0.4, "CCSD(T)": -0.2}, "spread_across_methods_in_powers_of_ten": 4.2, "in_ωB97M-V": {"set_by": "the products' parting", "ΔH_kJ_per_mol": 179, "log10_of_the_prefactor_of_exp(−ΔH/RT)_per_s": 20.2}}, "400 °C": {"log10_of_the_rate_per_s": {"ωB97M-V": 6.4, "PBE0-D3(BJ)": 5.5, "r²SCAN-D4": 3.2, "ωB97M(2)": 3.3, "CCSD(T)": 2.8}, "spread_across_methods_in_powers_of_ten": 3.6, "in_ωB97M-V": {"set_by": "the products' parting", "ΔH_kJ_per_mol": 177, "log10_of_the_prefactor_of_exp(−ΔH/RT)_per_s": 20.1}}}, "species": [{"species": "MoF5(NEt2)", "name": "(diethylamido)pentafluoromolybdenum", "formula": "C4H10F5MoN", "spin": "singlet", "starts_relaxed": {"by the learned potential": 32, "by DFT, until clearly higher": 3}, "in_PBE0-D3(BJ)": {"bonds_to_the_centre": [{"ligand": "F", "count": 4, "distances_Å": {"Mo–F": 1.845}, "bond_order": 0.76, "relaxed_force_constant_N_per_m": 391, "ligand's_intrinsic_charge_e": -0.45}, {"ligand": "F", "count": 1, "distances_Å": {"Mo–F": 1.863}, "bond_order": 0.69, "relaxed_force_constant_N_per_m": 402, "ligand's_intrinsic_charge_e": -0.47}, {"ligand": "NEt2", "count": 1, "distances_Å": {"Mo–N": 1.906}, "bond_order": 1.15, "relaxed_force_constant_N_per_m": 390, "ligand's_intrinsic_charge_e": 0.08}], "angles_degrees": {"F–Mo–F": [87, 89, 90, 93, 178, 179], "F–Mo–N": [90, 91, 180]}, "centre's_charge_e": {"intrinsic": 2.17, "Bader": 3.1}, "dipole_moment_D": 6.43, "highest_filled_level_eV": -8.27, "orbital_gap_eV": 3.81, "zero_point_energy_kJ_per_mol": 397.7, "entropy_at_298_K_J_per_mol_K": 493, "strongest_harmonic_infrared_bands_[cm⁻¹,km/mol]": [[643, 139], [684, 298], [698, 528], [1084, 29], [3065, 42]], "atoms_Å": "Mo 0.000 0.000 0.000; F 0.660 0.515 -1.644; F 1.663 0.107 0.794; F -0.277 1.791 0.435; F -1.674 -0.029 -0.778; F -0.664 -0.486 1.651; C -0.331 -3.620 1.144; C 0.791 -2.803 0.521; N 0.284 -1.833 -0.440; C 0.015 -2.372 -1.767; C 1.280 -2.460 -2.607; H -1.024 -2.974 1.680; H 0.095 -4.334 1.850; H -0.886 -4.181 0.391; H 1.499 -3.456 0.003; H 1.341 -2.268 1.295; H -0.719 -1.734 -2.257; H -0.435 -3.362 -1.645; H 1.717 -1.473 -2.748; H 2.025 -3.111 -2.146; H 1.032 -2.872 -3.586"}}, {"species": "MoF5", "name": "molybdenum pentafluoride", "formula": "F5Mo", "spin": "doublet", "⟨S²⟩_in_ωB97M-V": 0.752, "starts_relaxed": {"by the learned potential": 16, "by DFT, until clearly higher": 6}, "in_PBE0-D3(BJ)": {"bonds_to_the_centre": [{"ligand": "F", "count": 2, "distances_Å": {"Mo–F": 1.809}, "bond_order": 0.88, "relaxed_force_constant_N_per_m": 308, "ligand's_intrinsic_charge_e": -0.41}, {"ligand": "F", "count": 2, "distances_Å": {"Mo–F": 1.863}, "bond_order": 0.75, "relaxed_force_constant_N_per_m": 431, "ligand's_intrinsic_charge_e": -0.48}, {"ligand": "F", "count": 1, "distances_Å": {"Mo–F": 1.789}, "bond_order": 0.9, "relaxed_force_constant_N_per_m": 513, "ligand's_intrinsic_charge_e": -0.38}], "angles_degrees": {"F–Mo–F": [89, 90, 91, 111, 124, 178]}, "centre's_charge_e": {"intrinsic": 2.16, "Bader": 2.9}, "centre's_intrinsic_spin_population": 0.84, "dipole_moment_D": 0.72, "highest_filled_level_eV": -8.03, "orbital_gap_eV": 3.21, "zero_point_energy_kJ_per_mol": 29.0, "entropy_at_298_K_J_per_mol_K": 363, "strongest_harmonic_infrared_bands_[cm⁻¹,km/mol]": [[218, 48], [236, 8], [660, 242], [703, 349], [776, 226]], "atoms_Å": "Mo 0.000 0.000 0.000; F -1.335 -0.711 -0.993; F 1.244 -0.888 -1.066; F 0.786 1.570 -0.342; F -1.269 0.837 1.077; F 0.437 -1.081 1.383"}}, {"species": "NEt2", "name": "diethylaminyl radical", "formula": "C4H10N", "smiles": "CC[N]CC", "spin": "doublet", "⟨S²⟩_in_ωB97M-V": 0.754}], "notes_on_the_results": {"doubts": ["ωB97M-V's reaction energy is 46 kJ/mol below CCSD(T)'s 242 (both electronic), so the main value is unsure."]}, "run_times": ["search over shapes, conformers and spins, with the learned potential OrbMol-v2, 3 runs (6 to 21 atoms): 18 to 172 s each on 4 vCPUs (AMD EPYC, Intel Xeon).", "PBE0-D3(BJ) relaxations and vibrations, in the DFT code (21 atoms): 626 s on 8 vCPUs (AMD EPYC).", "single points in four functionals, with PBE0's charges and bond orders, in the DFT code (21 atoms): 340 s on 8 vCPUs (AMD EPYC).", "PBE0-D3(BJ) relaxations and vibrations, in the DFT code, 2 runs (6 to 15 atoms): 48 to 1,062 s each on 4 vCPUs (AMD EPYC).", "single points in four functionals, with PBE0's charges and bond orders, in the DFT code, 2 runs (6 to 15 atoms): 64 to 83 s each on 4 vCPUs (AMD EPYC).", "PBE0 single points without and with spin–orbit coupling, in the DFT code (21 atoms): 28 s on 8 vCPUs (AMD EPYC).", "CCSD(T) in a triple-zeta basis, and MP2 in a quadruple-zeta one, in the DFT code (21 atoms): 56 s on one H100.", "PBE0 single points without and with spin–orbit coupling, in the DFT code, 2 runs (6 to 15 atoms): 39 to 57 s each on 4 vCPUs (AMD EPYC).", "CCSD(T) in a triple-zeta basis, and MP2 in a quadruple-zeta one, in the DFT code (6 atoms): 428 s on 8 vCPUs (AMD EPYC).", "CCSD(T) in a triple-zeta basis, and MP2 in a quadruple-zeta one, in the DFT code (15 atoms): 129 s on 16 vCPUs (AMD EPYC).", "PBE0-D3(BJ) single points of the two unrelaxed fragments, in the DFT code (6 atoms): 12 s on 8 vCPUs (AMD EPYC)."]}